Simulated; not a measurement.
{"series": "Ions by the loss of F from CHF2X, in the gas", "what_changes": "the ligand X", "about": "These values are gathered from the members' own records, and the series may have further members that aren't given here. A pair of members is compared in the methods that have both. The methods disagree on it if two put it in opposite orders, each by more than any stated margin, and it's otherwise too close to tell if one is within that margin. Signs are counted likewise. A percentage is null where the mean size is within the margin. Agreement between methods doesn't show that they're right.", "quantities": [{"quantity": "the threshold at 0 K of dissociative attachment, with the electron on what is lost, in eV", "methods_and_checks": ["A threshold is the least energy that an electron has to bring for the parts at rest, with no barrier or resonance calculated, and a negative one means that the step gives out energy. Single points in PySCF, in a triple-zeta basis with diffuse functions (quadruple zeta for CCSD(T)), on ωB97X-D3(BJ) structures, with a shared spin–orbit shift and, unless the value is vertical, zero-point energy. A member may never have been made. Each ion has the lowest form that any start reached. Other isomers weren't searched for, and may lie lower. Thresholds of attachment aren't checked against measurements."], "members": [{"member": "e⁻ + CHF2Cl → CHFCl + F⁻ (X = Cl)", "ωB97M-V": 1.74, "PBE0-D3(BJ)": 1.68, "r²SCAN-D4": 1.61, "B2GP-PLYP-D3(BJ)": 1.59, "CCSD(T)": 1.7}, {"member": "e⁻ + CHF2Br → CHFBr + F⁻ (X = Br)", "ωB97M-V": 1.73, "PBE0-D3(BJ)": 1.68, "r²SCAN-D4": 1.61, "B2GP-PLYP-D3(BJ)": 1.58, "CCSD(T)": 1.67}, {"member": "e⁻ + CHF2I → CHFI + F⁻ (X = I)", "ωB97M-V": 1.66, "PBE0-D3(BJ)": 1.62, "r²SCAN-D4": 1.55, "B2GP-PLYP-D3(BJ)": 1.51, "CCSD(T)": 1.59}], "agreement": {"margin": 0.05, "all methods": {"on_each_member's_sign": {"agree": 3, "disagree": 0}, "on_each_pair's_order": {"agree": 2, "disagree": 0, "too_close_to_tell": 1}}, "PBE0-D3(BJ) against ωB97M-V": {"on_each_member's_sign": {"agree": 3, "disagree": 0}, "on_each_pair's_order": {"agree": 2, "disagree": 0, "too_close_to_tell": 1}, "mean_difference": -0.05, "mean_absolute_difference_as_percent_of_the_mean_size": 2.9, "mean_absolute_difference_in_changes_between_members_as_percent_of_their_mean_size": 25.0}, "r²SCAN-D4 against ωB97M-V": {"on_each_member's_sign": {"agree": 3, "disagree": 0}, "on_each_pair's_order": {"agree": 2, "disagree": 0, "too_close_to_tell": 1}, "mean_difference": -0.12, "mean_absolute_difference_as_percent_of_the_mean_size": 7.0, "mean_absolute_difference_in_changes_between_members_as_percent_of_their_mean_size": 25.0}, "B2GP-PLYP-D3(BJ) against ωB97M-V": {"on_each_member's_sign": {"agree": 3, "disagree": 0}, "on_each_pair's_order": {"agree": 2, "disagree": 0, "too_close_to_tell": 1}, "mean_difference": -0.15, "mean_absolute_difference_as_percent_of_the_mean_size": 8.8, "mean_absolute_difference_in_changes_between_members_as_percent_of_their_mean_size": 0.0}, "CCSD(T) against ωB97M-V": {"on_each_member's_sign": {"agree": 3, "disagree": 0}, "on_each_pair's_order": {"agree": 2, "disagree": 0, "too_close_to_tell": 1}, "mean_difference": -0.0567, "mean_absolute_difference_as_percent_of_the_mean_size": 3.3, "mean_absolute_difference_in_changes_between_members_as_percent_of_their_mean_size": 37.5}}}, {"quantity": "the threshold at 0 K of dissociative ionisation, in eV", "methods_and_checks": ["A threshold is the least energy that an electron has to bring for the parts at rest, with no barrier or resonance calculated, and a negative one means that the step gives out energy. Single points in PySCF, in a triple-zeta basis with diffuse functions (quadruple zeta for CCSD(T)), on ωB97X-D3(BJ) structures, with a shared spin–orbit shift and, unless the value is vertical, zero-point energy. A member may never have been made. Each ion has the lowest form that any start reached. Other isomers weren't searched for, and may lie lower. The check that follows covers only the members that are marked as within it. On 16 measured thresholds of dissociative ionisation (of halomethanes, three hydrides and three carbonyls), ωB97M-V is off by a mean of 0.25 eV (2.1%), which passes the limit of 3% that was set beforehand, as do its trends."], "members": [{"member": "e⁻ + CHF2Cl → CHFCl⁺ + F + 2 e⁻ (X = Cl)", "note": "It's within the check.", "ωB97M-V": 13.4, "PBE0-D3(BJ)": 13.4, "r²SCAN-D4": 13.42, "B2GP-PLYP-D3(BJ)": 13.36, "CCSD(T)": 13.46}, {"member": "e⁻ + CHF2Br → CHFBr⁺ + F + 2 e⁻ (X = Br)", "note": "It's within the check.", "ωB97M-V": 13.3, "PBE0-D3(BJ)": 13.28, "r²SCAN-D4": 13.3, "B2GP-PLYP-D3(BJ)": 13.22, "CCSD(T)": 13.32}, {"member": "e⁻ + CHF2I → CHFI⁺ + F + 2 e⁻ (X = I)", "note": "It's within the check.", "ωB97M-V": 13.06, "PBE0-D3(BJ)": 13.01, "r²SCAN-D4": 13.02, "B2GP-PLYP-D3(BJ)": 12.93, "CCSD(T)": 13.0}], "agreement": {"margin": 0.05, "all methods": {"on_each_member's_sign": {"agree": 3, "disagree": 0}, "on_each_pair's_order": {"agree": 3, "disagree": 0}}, "PBE0-D3(BJ) against ωB97M-V": {"on_each_member's_sign": {"agree": 3, "disagree": 0}, "on_each_pair's_order": {"agree": 3, "disagree": 0}, "mean_difference": -0.0233, "mean_absolute_difference_as_percent_of_the_mean_size": 0.2, "mean_absolute_difference_in_changes_between_members_as_percent_of_their_mean_size": 14.7}, "r²SCAN-D4 against ωB97M-V": {"on_each_member's_sign": {"agree": 3, "disagree": 0}, "on_each_pair's_order": {"agree": 3, "disagree": 0}, "mean_difference": -0.00667, "mean_absolute_difference_as_percent_of_the_mean_size": 0.2, "mean_absolute_difference_in_changes_between_members_as_percent_of_their_mean_size": 17.6}, "B2GP-PLYP-D3(BJ) against ωB97M-V": {"on_each_member's_sign": {"agree": 3, "disagree": 0}, "on_each_pair's_order": {"agree": 3, "disagree": 0}, "mean_difference": -0.0833, "mean_absolute_difference_as_percent_of_the_mean_size": 0.6, "mean_absolute_difference_in_changes_between_members_as_percent_of_their_mean_size": 26.5}, "CCSD(T) against ωB97M-V": {"on_each_member's_sign": {"agree": 3, "disagree": 0}, "on_each_pair's_order": {"agree": 3, "disagree": 0}, "mean_difference": 0.00667, "mean_absolute_difference_as_percent_of_the_mean_size": 0.4, "mean_absolute_difference_in_changes_between_members_as_percent_of_their_mean_size": 35.3}}}, {"quantity": "the threshold at 0 K of dissociative attachment, with the electron on what remains, in eV", "methods_and_checks": ["A threshold is the least energy that an electron has to bring for the parts at rest, with no barrier or resonance calculated, and a negative one means that the step gives out energy. Single points in PySCF, in a triple-zeta basis with diffuse functions (quadruple zeta for CCSD(T)), on ωB97X-D3(BJ) structures, with a shared spin–orbit shift and, unless the value is vertical, zero-point energy. A member may never have been made. Each ion has the lowest form that any start reached. Other isomers weren't searched for, and may lie lower. Thresholds of attachment aren't checked against measurements."], "members": [{"member": "e⁻ + CHF2Cl → CHFCl⁻ + F (X = Cl)", "ωB97M-V": 3.91, "PBE0-D3(BJ)": 3.99, "r²SCAN-D4": 3.97, "B2GP-PLYP-D3(BJ)": 3.91, "CCSD(T)": 3.9}, {"member": "e⁻ + CHF2Br → CHFBr⁻ + F (X = Br)", "ωB97M-V": 3.67, "PBE0-D3(BJ)": 3.73, "r²SCAN-D4": 3.71, "B2GP-PLYP-D3(BJ)": 3.65, "CCSD(T)": 3.63}, {"member": "e⁻ + CHF2I → CHFI⁻ + F (X = I)", "ωB97M-V": 3.41, "PBE0-D3(BJ)": 3.45, "r²SCAN-D4": 3.42, "B2GP-PLYP-D3(BJ)": 3.4, "CCSD(T)": 3.36}], "agreement": {"margin": 0.05, "all methods": {"on_each_member's_sign": {"agree": 3, "disagree": 0}, "on_each_pair's_order": {"agree": 3, "disagree": 0}}, "PBE0-D3(BJ) against ωB97M-V": {"on_each_member's_sign": {"agree": 3, "disagree": 0}, "on_each_pair's_order": {"agree": 3, "disagree": 0}, "mean_difference": 0.06, "mean_absolute_difference_as_percent_of_the_mean_size": 1.6, "mean_absolute_difference_in_changes_between_members_as_percent_of_their_mean_size": 8.0}, "r²SCAN-D4 against ωB97M-V": {"on_each_member's_sign": {"agree": 3, "disagree": 0}, "on_each_pair's_order": {"agree": 3, "disagree": 0}, "mean_difference": 0.0367, "mean_absolute_difference_as_percent_of_the_mean_size": 1.0, "mean_absolute_difference_in_changes_between_members_as_percent_of_their_mean_size": 10.0}, "B2GP-PLYP-D3(BJ) against ωB97M-V": {"on_each_member's_sign": {"agree": 3, "disagree": 0}, "on_each_pair's_order": {"agree": 3, "disagree": 0}, "mean_difference": -0.01, "mean_absolute_difference_as_percent_of_the_mean_size": 0.3, "mean_absolute_difference_in_changes_between_members_as_percent_of_their_mean_size": 4.0}, "CCSD(T) against ωB97M-V": {"on_each_member's_sign": {"agree": 3, "disagree": 0}, "on_each_pair's_order": {"agree": 3, "disagree": 0}, "mean_difference": -0.0333, "mean_absolute_difference_as_percent_of_the_mean_size": 0.9, "mean_absolute_difference_in_changes_between_members_as_percent_of_their_mean_size": 8.0}}}]}